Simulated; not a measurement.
{"subject": "A step of wet etching: the Ti–N bond of Ti(NH₂)₃–NHTi(NH₂)₃, attacked in water by OH⁻, with 3 further water molecules", "context": "The cluster is a free molecule that stands for one site of a nitrogen-rich nitride of Ti, with no lattice to hold it. A metal starts with at most four neighbours here, fewer than it has in many solids, and so may react far more easily than its film. Its levels include its uptake of water, which is taken to be fast, so they aren't like for like with a nonmetal's. It can take up only the case's own few waters, which it shares with any second metal, so it may still have too few. The etchant is met in TMAH, KOH and ammonia baths. Clusters and etchants are crossed systematically, so this needn't be a workable etch, and one step's rate isn't a film's etch rate.", "cluster_smiles": "[NH2][Ti]([NH2])([NH2])[NH:2][Ti:1]([NH2])([NH2])[NH2]", "etchant_smiles": "[OH-:3]", "numbered_atoms": "1 is the centre, 2 leaves it, and 3 or an atom like it attacks. Protons on N, O, S and halogens are free to move, so the names are of the starting forms.", "total_charge": -1, "method": {"search": "A learned potential (OrbMol-v2), with a correction for the solvent that we fitted to DFT, searched at random for the complexes, intermediates and saddles, with protons passing directly or by way of the other molecules. It kept only paths on which the named etchant breaks the named bond, though a water may bind the centre too, and which leave the cluster's other bonds whole. So an attack by another of the molecules, on another bond or on a capping group may be faster. It also left out structures with a further bridge to a metal, which can be much lower. Most of that search ran on a quicker network that we taught to copy the potential, which then refined the lowest. A second search tried more of the waters on each metal, and other ways of sharing them and their protons, at the minima and saddles of the likelier paths, and a third did so again at those that then seemed to decide the barrier. DFT converged those that seemed clearly lower, and ωB97M-V chose among them. B3LYP-D4 binds each of a metal's ligands about 10 kJ/mol more weakly than ωB97M-V. That, and its liking for H₃O⁺, were then allowed for in choosing those forms, the paths and the side wells. All structures are closed shells, so no path by way of radicals, or of the solid's own electrons and holes, was searched.", "structures_and_vibrations": "B3LYP-D4 in PySCF, in a C-PCM continuum of water with SMD's radii (but at least 2 Å for metals), then converged the lowest candidates, followed each saddle downhill to both its ends by relaxations in short steps, and gave the vibrations, by differences of its forces. Its basis is def2-SVP on H to F, and def2-TZVP on heavier atoms without the main groups' f functions, with diffuse functions on N, chalcogens and halogens. Every structure, vibration and energy here is from DFT or beyond. ", "energies": "Final energies are single points by PySCF, in the def2-TZVPD basis with density fitting, in SMD's continuum of water at 25 °C, with SMD18's radii for Br and I and at least 2 Å for each metal. Elements past Kr have def2's scalar-relativistic core potentials, and there is no other relativity, no spin–orbit coupling and no counterpoise correction. The second continuum is C-PCM, with 1.2 times the van der Waals radii (1.32 Å for H, and at least 2.4 Å for metals) and no surface tensions. The values in a vacuum are on the same structures. There most ions with two or more negative charges don't bind their last electrons, which only the basis holds in. CCSD(T) is a composite estimate of its basis limit in a vacuum, with ωB97M-V's solvation energy added: Hartree–Fock in quadruple zeta, MP2's correlation extrapolated from triple and quadruple zeta (both by PySCF), and Psi4's DLPNO-CCSD(T) less its local MP2 in triple zeta, with its normal cut-offs, but for a tight one on pairs and looser ones on triples. The bases are jun-cc-pV(n+d)Z for H, B to F and Al to Cl, cc-pwCVnZ for the d block, and aug-cc-pwCVnZ less its highest diffuse shell for the heavier p block, with core potentials from Cu on. The d block's outer cores and the heavier p block's d shells are correlated, and other cores are frozen. On 14 small reactions of ours, the local approximation was 0.014 eV (0.6% of their mean size) from canonical CCSD(T) on average, and at most 0.04 eV (3%), and bound every complex a little too weakly.", "charges_and_bond_orders": "Charges, Wiberg's bond orders (both in intrinsic atomic orbitals) and frontier levels are ωB97M-V's in SMD. Atoms are numbered by their lines in that point's own structure, and angles are in degrees.", "free_energies": "A free energy adds to each method's energy the zero-point and thermal terms of a rigid rotor and harmonic oscillator, with Grimme's free-rotor entropy for soft modes, at 1 mol/L. Each state is the lowest arrangement that was found for it, with no symmetry number or entropy of conformers, so values are for one bond. Changes of conformer and of hydrogen bonds, the moves of protons away from an intermediate's centre or within the reactants' and products' complexes, and a metal's uptake of water are all taken to be fast.", "barriers_and_rates": "The barrier is the largest rise in free energy along the path, from the separate reactants, their complex, or any intermediate that is reached before that rise's top. B3LYP-D4, with estimated thermal terms, judges which minima off the path are so reached. But where such a minimum seemed deep enough to raise the barrier, and its way in lay within about 30 kJ/mol of that top, ωB97M-V at 25 °C settles it for all methods. Every method's barrier is along the path that is lowest by ωB97M-V, which needn't be its own lowest. Rates are Eyring's, with no tunnelling or recrossing. The continuum is that of pure water at 25 °C at every temperature, which is a rough stand-in for a hot or concentrated bath, and its own entropy is counted in the energy. Bringing molecules together costs a gas's entropy here, so a barrier from the separate reactants probably grows too fast with temperature, by roughly 15 kJ/mol in 100 K, and these rates give no reliable activation energy."}, "known_errors": "These calculations missed their check against measurements, in every method. On 31 measured rates of molecules in water, ωB97M-V's barriers are 13 kJ/mol (17%) off on average, which is over a hundredfold in rate. It orders 49 of 53 clearly different pairs of molecules' rates rightly, but its differences are about as far off as the measured ones are large. Against 19 etch rates of Si, Ge and their compounds, each taken as one site's barrier, it's 27 kJ/mol (30%) off, and orders only 16 of 21 clear pairs rightly, so it doesn't predict selectivities. Its 22 activation energies are 30 kJ/mol (51%) too low on average. No molecule tested an oxidation, fluoride's attack on Si, or any bond of Si or Ge but Si–O, and nothing tested HfO₂, ZrO₂, a low-k film or any III–V compound but AlN. For metals, ωB97M-V's barriers are 15 kJ/mol (29%) too low on average for eight exchanges on dissolved Al and Ga. Against nine etch rates of metals' oxides they are 44 (54%) too low, and order only 8 of 14 clear pairs rightly. Water's own path also runs in such a bath, so a barrier above water's doesn't mean that this etchant slows the step. In our own tests, three new searches in place of the one, with an earlier and less thorough way of following them up, moved 102 barriers by 4 kJ/mol (6%) on average, 13 of them by over 10, and by at most 26. Converging and vibrating the structures again in a triple-zeta basis on every atom moved 21 smaller cases' barriers by 1.2 kJ/mol (1.4%) on average, and by at most 4. The forces leave out the grid's response. Adding it, on a finer grid, moved 34 structures' free energies by 0.3 kJ/mol on average (0.4% of a typical barrier), and by at most 3.", "separate_reactants": {"about": "The zero of every level is the cluster alone at 1 mol/L, and the etchant together with its waters at 1 mol/L, each in the continuum. The cluster's form has N(Ti)(Ti) and NH₃(Ti) in place of the named form's NH(Ti)(Ti) and NH₂(Ti), since none was found that is clearly lower by ωB97M-V. Its metal has taken up no more water there, so the other levels include any that it then binds.", "cluster": {"centre": "Ti6", "centre's_charge": 1.23, "centre's_neighbours": [{"atoms": "Ti6–N5", "group": "N(Ti), which leaves", "length_ang": 1.759, "bond_order": 1.61, "charge": -0.86, "hydrogen_bonds_accepted": 0}, {"atoms": "Ti6–N7", "group": "NH₂", "length_ang": 1.918, "bond_order": 0.99, "charge": -0.95, "hydrogen_bonds_accepted": 0, "angle_from_the_leaving_atom": 112}, {"atoms": "Ti6–N8", "group": "NH₃", "length_ang": 2.16, "bond_order": 0.41, "charge": -0.79, "hydrogen_bonds_accepted": 0, "angle_from_the_leaving_atom": 105}, {"atoms": "Ti6–N9", "group": "NH₂", "length_ang": 1.919, "bond_order": 0.99, "charge": -0.95, "hydrogen_bonds_accepted": 0, "angle_from_the_leaving_atom": 112}], "highest_filled_eV": -8.664, "lowest_empty_eV": 0.564, "imaginary_modes_counted_as_real_per_cm": ["62i"]}, "etchant_with_its_waters": {"molecules": "OH⁻ + 3 H₂O", "highest_filled_eV": -9.85}}, "mechanism": "hydrolysis, in which the metal's uptake of water isn't counted as a step of its own", "lowest_path_found": [{"point": "the reactants' complex", "molecules": "Ti₂H₂₀N₇O₄⁻", "free_energy_at_25_C_kJ_per_mol": {"ωB97M-V": -332.6, "PBE0-D3(BJ)": -304.0, "r²SCAN-D4": -333.8, "LC-ωPBE-D3(BJ)": -353.9, "ωB97M-V in C-PCM": -256.0}, "energy_without_thermal_terms_by_ωB97M-V_kJ_per_mol": -457.0, "centre": "Ti6", "centre's_charge": 1.24, "centre's_neighbours": [{"atoms": "Ti6–N5", "group": "NH₂(Ti), which leaves", "length_ang": 2.175, "bond_order": 0.45, "charge": -0.94, "hydrogen_bonds_accepted": 0}, {"atoms": "Ti6–N7", "group": "NH₃", "length_ang": 2.484, "bond_order": 0.19, "charge": -0.84, "hydrogen_bonds_accepted": 0, "angle_from_the_leaving_atom": 79}, {"atoms": "Ti6–N8", "group": "NH₃", "length_ang": 2.293, "bond_order": 0.31, "charge": -0.79, "hydrogen_bonds_accepted": 0, "angle_from_the_leaving_atom": 158}, {"atoms": "Ti6–N9", "group": "NH₃", "length_ang": 2.533, "bond_order": 0.18, "charge": -0.84, "hydrogen_bonds_accepted": 0, "angle_from_the_leaving_atom": 88}, {"atoms": "Ti6–O11", "group": "O", "length_ang": 1.738, "bond_order": 1.51, "charge": -0.99, "hydrogen_bonds_accepted": 0, "angle_from_the_leaving_atom": 99}, {"atoms": "Ti6–O12", "group": "O", "length_ang": 1.738, "bond_order": 1.52, "charge": -0.98, "hydrogen_bonds_accepted": 0, "angle_from_the_leaving_atom": 99}]}, {"point": "saddle 1", "what": "Between the two ends of its descents, Ti6–N5 breaks.", "unstable_mode_per_cm": "124i", "that_mode_mostly_changes": ["N5–Ti6"], "free_energy_at_25_C_kJ_per_mol": {"ωB97M-V": -299.8, "PBE0-D3(BJ)": -276.9, "r²SCAN-D4": -305.7, "LC-ωPBE-D3(BJ)": -322.8, "ωB97M-V in C-PCM": -228.5}, "energy_without_thermal_terms_by_ωB97M-V_kJ_per_mol": -426.9, "centre": "Ti6", "centre's_charge": 1.24, "centre's_neighbours": [{"atoms": "Ti6–N5", "group": "NH₂(Ti), which leaves", "length_ang": 2.983, "bond_order": 0.07, "charge": -1.02, "hydrogen_bonds_accepted": 1}, {"atoms": "Ti6–N7", "group": "NH₃", "length_ang": 2.196, "bond_order": 0.38, "charge": -0.81, "hydrogen_bonds_accepted": 0, "angle_from_the_leaving_atom": 85}, {"atoms": "Ti6–N8", "group": "NH₃", "length_ang": 2.229, "bond_order": 0.34, "charge": -0.79, "hydrogen_bonds_accepted": 0, "angle_from_the_leaving_atom": 76}, {"atoms": "Ti6–N9", "group": "NH₃", "length_ang": 2.306, "bond_order": 0.25, "charge": -0.83, "hydrogen_bonds_accepted": 0, "angle_from_the_leaving_atom": 67}, {"atoms": "Ti6–O11", "group": "O", "length_ang": 1.714, "bond_order": 1.62, "charge": -0.92, "hydrogen_bonds_accepted": 0, "angle_from_the_leaving_atom": 170}, {"atoms": "Ti6–O12", "group": "O", "length_ang": 1.738, "bond_order": 1.47, "charge": -0.96, "hydrogen_bonds_accepted": 1, "angle_from_the_leaving_atom": 79}], "other_imaginary_modes_counted_as_real_per_cm": ["26i"]}, {"point": "the products' complex", "molecules": "TiH₁₂N₄O₂ + TiH₈N₃O₂⁻", "free_energy_at_25_C_kJ_per_mol": {"ωB97M-V": -319.5, "PBE0-D3(BJ)": -298.8, "r²SCAN-D4": -324.2, "LC-ωPBE-D3(BJ)": -342.5, "ωB97M-V in C-PCM": -255.6}, "energy_without_thermal_terms_by_ωB97M-V_kJ_per_mol": -442.5, "centre": "Ti6", "centre's_charge": 1.26, "centre's_neighbours": [{"atoms": "Ti6–N5", "group": "NH₃(Ti), which leaves", "length_ang": 4.031, "bond_order": 0, "charge": -0.8, "hydrogen_bonds_accepted": 0}, {"atoms": "Ti6–N7", "group": "NH₃", "length_ang": 2.255, "bond_order": 0.33, "charge": -0.78, "hydrogen_bonds_accepted": 0}, {"atoms": "Ti6–N8", "group": "NH₃", "length_ang": 2.224, "bond_order": 0.36, "charge": -0.8, "hydrogen_bonds_accepted": 0}, {"atoms": "Ti6–N9", "group": "NH₂", "length_ang": 2.062, "bond_order": 0.56, "charge": -1.09, "hydrogen_bonds_accepted": 1}, {"atoms": "Ti6–O11", "group": "O", "length_ang": 1.74, "bond_order": 1.49, "charge": -1.0, "hydrogen_bonds_accepted": 0}, {"atoms": "Ti6–O12", "group": "O", "length_ang": 1.753, "bond_order": 1.38, "charge": -0.99, "hydrogen_bonds_accepted": 1}], "imaginary_modes_counted_as_real_per_cm": ["23i"]}], "barrier": {"at_25_C_kJ_per_mol": {"ωB97M-V": 32.8, "PBE0-D3(BJ)": 27.1, "r²SCAN-D4": 28.1, "LC-ωPBE-D3(BJ)": 31.1, "ωB97M-V in C-PCM": 27.5}, "range_over_the_methods_kJ_per_mol": 5.7, "that_range_as_percent_of_ωB97M-V's_barrier": 17, "by_ωB97M-V_it_runs": "from the reactants' complex to saddle 1", "its_parts_by_ωB97M-V_kJ_per_mol": {"energy_in_a_vacuum": -44.6, "the_continuum": 74.7, "zero_point_energy": -2.0, "thermal_enthalpy": -3.2, "minus_T_times_entropy": 7.9}, "the_same_rise_by_the_structures'_B3LYP-D4_kJ_per_mol": 29.3}, "rates": [{"celsius": 25, "barrier_by_ωB97M-V_kJ_per_mol": 32.8, "log10_of_the_rate_per_second_with_1_mol_per_L_of_etchant": {"ωB97M-V": 7.0, "PBE0-D3(BJ)": 8.0, "r²SCAN-D4": 7.9, "LC-ωPBE-D3(BJ)": 7.3, "ωB97M-V in C-PCM": 8.0}}, {"celsius": 80, "barrier_by_ωB97M-V_kJ_per_mol": 34.0, "log10_of_the_rate_per_second_with_1_mol_per_L_of_etchant": {"ωB97M-V": 7.8, "PBE0-D3(BJ)": 8.7, "r²SCAN-D4": 8.5, "LC-ωPBE-D3(BJ)": 8.1, "ωB97M-V in C-PCM": 8.6}}], "net_reaction": {"about": "That bond's reaction with the neutral reagent, between separate molecules in the continuum with no explicit water, each at 1 mol/L but for water, which is pure. The form of [NH2][Ti]([NH2])([NH2])[NH][Ti]([NH2])([NH2])[NH2] that is used has N(Ti)(Ti) and NH₃(Ti) in place of the named form's NH(Ti)(Ti) and NH₂(Ti), since none was found that is clearly lower by ωB97M-V. The form of [NH2][Ti]([NH2])([NH2])[OH] that is used has NH₃(Ti) and O(Ti) in place of the named form's NH₂(Ti) and OH(Ti), since none was found that is clearly lower by ωB97M-V. Against eight measured equilibria, ωB97M-V's net reactions are 28 kJ/mol (109%) too favourable for the four in which HF replaces a borate's OH, and 6 (47%) off on average for the rest.", "smiles": "O + [NH2][Ti]([NH2])([NH2])[NH][Ti]([NH2])([NH2])[NH2] >> [NH2][Ti]([NH2])([NH2])[NH2] + [NH2][Ti]([NH2])([NH2])[OH]", "free_energy_at_25_C_kJ_per_mol": {"ωB97M-V": -93.4, "PBE0-D3(BJ)": -85.6, "r²SCAN-D4": -88.4, "LC-ωPBE-D3(BJ)": -100.4, "CCSD(T)": -78.3, "ωB97M-V in C-PCM": -88.3}, "energy_without_thermal_terms_by_ωB97M-V_kJ_per_mol": -76.7}, "starts_in_the_search": 12741, "series": ["M(NH₂)₃–NHM(NH₂)₃, in which what changes is the element M", "Ti(NH₂)₃–NHTi(NH₂)₃ with each etchant"], "structures_ang": {"the separate cluster": ["N 2.325 -2.134 0.810", "Ti 0.599 -1.329 1.126", "N 0.876 0.056 2.472", "N -0.730 -2.518 1.861", "N -0.024 -0.660 -0.457", "Ti -0.499 0.950 -0.985", "N 0.968 2.184 -0.927", "N -0.995 0.728 -3.076", "N -2.111 1.529 -0.122", "H 2.851 -2.657 1.512", "H 2.803 -2.211 -0.088", "H 1.640 0.731 2.434", "H 0.125 0.445 3.043", "H -1.644 -2.730 1.460", "H -0.568 -3.133 2.661", "H -1.318 1.605 -3.498", "H 1.939 1.999 -0.675", "H 0.845 3.192 -1.050", "H -1.740 0.040 -3.222", "H -0.193 0.414 -3.630", "H -2.703 1.005 0.523", "H -2.448 2.494 -0.171"], "the reactants' complex": ["N -3.251 -0.377 -0.405", "Ti -1.140 0.978 -0.030", "N -1.608 1.002 -2.513", "N -2.639 2.687 -0.253", "N -0.216 -0.906 -0.474", "Ti 1.487 -1.876 0.470", "N 2.557 0.145 -0.500", "N 3.526 -2.046 1.504", "N 1.390 -0.075 2.249", "O -1.388 0.826 1.683", "O 2.009 -2.866 -0.860", "O 0.628 -2.914 1.567", "O 0.242 2.001 -0.266", "H -3.256 -0.902 -1.283", "H -4.119 0.162 -0.386", "H -1.435 0.094 -2.949", "H -2.567 1.259 -2.757", "H -2.544 3.194 -1.136", "H -2.479 3.370 0.491", "H -0.947 -1.623 -0.463", "H 2.827 0.019 -1.477", "H 1.828 0.875 -0.468", "H 3.843 -3.018 1.514", "H 4.250 -1.509 1.021", "H 0.437 0.311 2.188", "H 1.509 -0.460 3.187", "H -3.620 2.405 -0.181", "H 2.043 0.706 2.163", "H 0.060 -0.850 -1.457", "H 3.378 0.509 -0.013", "H -0.998 1.672 -2.987", "H 3.521 -1.727 2.475", "H -3.327 -1.067 0.346"], "saddle 1": ["N -2.472 2.818 -0.474", "Ti -0.774 1.328 -0.931", "N -1.660 0.415 1.232", "N -2.907 0.093 -1.596", "N 0.061 -0.551 -1.016", "Ti 1.762 -1.453 1.263", "N 1.589 0.626 1.950", "N 1.992 -3.060 -0.264", "N 2.962 -0.331 -0.356", "O -0.586 1.839 -2.584", "O 2.945 -2.023 2.364", "O 0.186 -1.945 1.806", "O 0.405 2.247 0.003", "H -3.099 2.947 -1.271", "H -2.094 3.740 -0.247", "H -1.568 1.098 1.986", "H -1.084 -0.399 1.492", "H -3.737 0.656 -1.796", "H -2.685 -0.413 -2.455", "H -0.434 -1.257 -0.469", "H 1.040 0.686 2.809", "H 1.125 1.246 1.238", "H 1.641 -3.955 0.087", "H 2.958 -3.219 -0.560", "H 3.446 0.527 -0.087", "H 2.149 -0.083 -0.936", "H 3.609 -0.876 -0.930", "H -3.188 -0.610 -0.911", "H 0.157 -0.940 -1.957", "H 2.500 1.040 2.160", "H -2.634 0.108 1.236", "H 1.452 -2.840 -1.105", "H -3.056 2.539 0.316"], "the products' complex": ["N -0.878 2.915 -1.779", "Ti 0.678 1.296 -1.595", "N -0.802 0.213 -3.437", "N -1.172 0.191 -0.506", "N 1.524 -0.751 -1.492", "Ti 0.600 -1.487 2.362", "N -1.379 -2.516 2.695", "N 2.151 0.067 2.008", "N -0.616 0.173 2.507", "O 1.357 1.872 -0.114", "O 1.379 -2.244 3.720", "O 0.885 -2.293 0.832", "O 1.684 1.880 -2.878", "H -1.480 2.983 -0.955", "H -0.425 3.826 -1.885", "H -0.810 -0.809 -3.386", "H -0.453 0.455 -4.367", "H -1.258 -0.787 -0.789", "H -1.037 0.193 0.525", "H -2.079 0.622 -0.695", "H -1.802 -2.280 3.596", "H -1.289 -3.534 2.669", "H 1.877 0.718 1.246", "H 3.047 -0.349 1.743", "H 1.254 -1.296 -0.643", "H -0.247 1.119 2.612", "H -2.060 -2.262 1.975", "H -1.522 0.155 2.977", "H 1.275 -1.320 -2.304", "H 2.545 -0.695 -1.490", "H -1.781 0.507 -3.406", "H 2.329 0.634 2.839", "H -1.495 2.802 -2.587"]}, "run_times": ["search by a learned potential (OrbMol-v2) plus a model of solvation (33 atoms): 1,032 s on 32 vCPUs (AMD EPYC).", "convergence of saddles, with the descents to their ends, by B3LYP-D4 in C-PCM water, in PySCF, 2 runs (33 atoms): 1,686 to 2,078 s each on 16 vCPUs (AMD EPYC).", "relaxation of the lowest candidates by B3LYP-D4 in C-PCM water, in PySCF, 4 runs (33 atoms): 847 to 1,226 s each on 16 vCPUs (AMD EPYC, Intel Xeon).", "search by a learned potential (OrbMol-v2) plus a model of solvation, 12 runs (11 to 33 atoms): 29 to 1,401 s each on 16 vCPUs (AMD EPYC, Intel Xeon).", "vibrations by B3LYP-D4 in C-PCM water, in PySCF, 3 runs (33 atoms): 1,359 to 1,514 s each on 32 vCPUs (AMD EPYC, Intel Xeon).", "def2-TZVPD single points in PySCF, in four functionals in SMD water, and in ωB97M-V also in C-PCM and a vacuum, 6 runs (33 atoms): 1,129 to 1,647 s each on 8 vCPUs (AMD EPYC).", "relaxation of the lowest candidates by B3LYP-D4 in C-PCM water, in PySCF, 3 runs (22 atoms): 422 to 673 s each on 8 vCPUs (AMD EPYC).", "vibrations by B3LYP-D4 in C-PCM water, in PySCF, 3 runs (22 atoms): 605 to 843 s each on 16 vCPUs (AMD EPYC, Intel Xeon).", "def2-TZVPD single points in PySCF, in four functionals in SMD water, and in ωB97M-V also in C-PCM and a vacuum, 8 runs (3 to 22 atoms): 18 to 922 s each on 4 vCPUs (AMD EPYC, Intel Xeon).", "relaxation of the lowest candidates by B3LYP-D4 in C-PCM water, in PySCF, 5 runs (3 to 13 atoms): 17 to 206 s each on 4 vCPUs (AMD EPYC, Intel Xeon).", "vibrations by B3LYP-D4 in C-PCM water, in PySCF, 5 runs (3 to 13 atoms): 7 to 375 s each on 4 vCPUs (AMD EPYC, Intel Xeon).", "search by a learned potential (OrbMol-v2) plus a model of solvation (3 atoms): 10 s on 4 vCPUs (AMD EPYC)."]}